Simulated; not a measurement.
{"formula": "K4La3PrSe8", "space_group": "R-3m", "property": "band gap", "method": {"name": "HSE06, without phonons or spin–orbit coupling", "program": "our DFT code", "known_error": "In our tests on six semiconductors with 4f electrons in the core, HSE06's gap was narrower than the measured one, mostly an edge of absorption, by 0.35 eV on average and by up to 0.6."}, "notes": ["Whether the gap is direct is left open, since the calculated cell is nearly 4 copies of a smaller one, whose bands it folds together.", "Real 4f levels can lie within the gap, and absorb light below it.", "The remaining notes are on the crystal's structure and ground state.", "Pr is calculated as trivalent, with its 4f electrons held in the core, so their moment and levels are left out. Its PAW file is pslibrary's, regenerated with an added f projector that was set by agreement with VASP."], "structure": {"cell": {"a": 8.796, "c": 22.64}, "sites": [["K", "3a", 0, 0, 0], ["K", "9e", 0.5, 0, 0], ["La", "9d", 0.5, 0, 0.5], ["Pr", "3b", 0, 0, 0.5], ["Se", "6c", 0, 0, 0.2387], ["Se", "18h", 0.1657, 0.8343, 0.5719]], "relaxed_in": "r²SCAN+rVV10", "starting_structure": "a calculated one from the Alexandria database"}, "values": {"band_gap_eV": 2.89, "gap_type": null, "least_direct_gap_eV": null}, "ground_state": {"method": "r²SCAN+rVV10", "program": "our DFT code", "energy_above_hull_meV_per_atom": 0, "band_gap_eV": 2.46, "magnetic_order_without_4f_moments": "none"}, "run_times": {"this_property": ["Our DFT code, HSE06 single point with band energies (16 atoms, 25 k-points, bands at 3 k-points): 1.7 min on 16 vCPUs (AMD EPYC)."]}}